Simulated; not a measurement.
{"material": "amorphous SiO₂/largely crystalline HfO₂ with an oxide layer of 75% Ta and 25% Mo", "family": "dipole layers between amorphous silica and largely crystalline hafnia", "design": {"dopant": "Mo", "codopant": "Ta", "share": 75}, "added_cations_1e14_per_cm2": {"Mo": 1.81, "Ta": 5.44}, "method": "Learned potentials made this structure. NEP89 quenched the two films, and PET-MAD relaxed them, and then, with every mass set to 25 u, melted the middle of the stack at 5000 K, held it at 3200 K for 4.5 ps, cooled it to 1400 K in 9 ps and then to 100 K, and relaxed it. r²SCAN at 500 eV (PAW, Γ point, dipole correction) then relaxed it for up to 12 steps, towards 0.12 eV/Å. Atoms tagged 0 stayed where the potentials put them, and those tagged 2 moved as one body. The undoped stacks' and crystalline oxides' values were calculated beforehand in the DFT code, with the same PAW files. A threshold shift is the vacuum step of a blank, which is the same stack with a layer of HfO₂, less this stack's.", "check_against_measurements": "This method missed its check: for six elements, differences between mean shifts were 0.32 V off, where 0.25 was allowed and predicting no change gives 0.44. That supports a large change's direction, and not its size. The other quantities are unchecked. No measured shift was compared for Mo.", "limits": "There is no silicon channel, gate metal or fixed charge, and the layer was put at the interface by hand. The potentials have no explicit long-range electrostatics. PET-MAD's energies favour large dipoles more than r²SCAN's do, so it probably exaggerates differences between layers. The slab's free faces can set its gap. The melt's height is fixed by an assumed volume for each oxide, which the added thickness mostly repeats.", "note": "This is one small glass. Its step scatters from glass to glass by 0.6 to 1.2 V, depending on the layer, so only the mean of many is a prediction. A state's shares are as the DFT code divides it among the atoms, and another division would give other shares.", "zero_of_the_shifts": "The blank only adds HfO₂ to HfO₂, which should shift nothing, yet its vacuum step lies 0.26 ± 0.05 V from that of the stack with no layer, for an unknown cause. So the zero of these shifts is unsure by about that much, and those from the blank were mostly more negative than the measured ones.", "threshold_shift_of_all_cells_V": {"mean": -0.332, "standard_error": 0.071, "cells": 123, "mean_from_the_stack_with_no_layer": -0.061}, "r2SCAN": {"vacuum_step_hafnia_less_silica_eV": -1.479, "slab_gap_eV": 2.855, "highest_filled_state_shares": {"Si": 0.0, "O": 0.96, "Hf": 0.04, "Mo": 0.0, "Ta": 0.0}, "lowest_empty_state_shares": {"Si": 0.01, "O": 0.37, "Hf": 0.01, "Mo": 0.57, "Ta": 0.04}, "threshold_shift_V": 0.06, "largest_force_left_eV_per_angstrom": 0.195, "dopants": {"Mo": {"effective_coordination_number": 4.54, "oxygen_bond_angstrom": 1.841, "share_of_its_oxygens_on_Si": 0.1, "share_of_its_oxygens_on_Hf": 0.5}, "Ta": {"effective_coordination_number": 5.41, "oxygen_bond_angstrom": 1.962, "share_of_its_oxygens_on_Si": 0.11, "share_of_its_oxygens_on_Hf": 0.71}}, "Si_O_Si_bridges": 45, "oxygens_on_one_Si": 6, "O_O_bonds": 0}, "structure_from_the_learned_potentials": {"cell_angstrom": [10.5, 10.5, 30.0], "elements": "Si O O Si Si Si Si O O Si Si O Si O O O O O O Si O O Si O O O O Si O Si O Si O O O O O O Si O O O Si O Si O Si Si O Si O Si Si O O Si O O O O O O O Si O Si O O O O O O O O O Hf Hf Hf O O O Hf O Hf O Hf O Hf Hf Hf O O O Hf O O Hf Hf O O Hf Hf O O O Hf O O Hf O O Hf O O O O O Hf Hf O O Hf O O Hf O O Hf Hf O O O O O O O O O O O Hf O O O O Mo O Ta Ta Ta O O O Ta O O O O O O O O O O Mo O Ta O O O O O Ta", "tags": "00011000001101010111011001100101111101110100111110001101111001001010101012121222221222212211211211212121112211121121212211221222211121121121112211111111111111111111111111111", "positions_angstrom": [[0.76, 0.581, 5.865], [4.452, 4.374, 8.031], [8.65, 3.185, 6.754], [3.75, 3.393, 11.978], [10.028, 5.376, 10.219], [4.683, 7.5, 6.565], [5.706, 1.906, 5.958], [0.191, 9.733, 6.572], [2.17, 0.05, 5.213], [8.631, 1.666, 6.165], [6.099, 7.245, 10.537], [4.493, 7.282, 10.318], [9.533, 9.768, 7.714], [5.943, 2.503, 14.779], [4.379, 6.017, 5.952], [0.832, 4.955, 11.147], [1.183, 1.844, 6.79], [1.523, 0.199, 11.205], [8.876, 5.489, 11.35], [6.624, 2.356, 11.948], [5.341, 3.475, 5.693], [5.623, 10.052, 9.239], [7.467, 4.939, 11.888], [3.704, 10.429, 7.468], [3.813, 7.754, 7.92], [4.137, 10.07, 11.51], [10.27, 6.891, 9.639], [9.352, 4.511, 7.358], [2.787, 3.875, 6.054], [1.476, 5.29, 12.625], [4.206, 8.718, 5.574], [8.926, 1.355, 13.922], [10.303, 9.598, 9.13], [7.324, 4.61, 13.477], [7.77, 1.928, 12.985], [6.317, 0.96, 11.222], [7.197, 1.58, 5.415], [6.448, 8.689, 11.239], [3.228, 4.356, 9.098], [6.347, 6.064, 11.596], [8.646, 0.603, 7.408], [3.886, 3.924, 10.474], [1.56, 3.396, 7.002], [2.054, 3.38, 8.547], [3.213, 7.313, 9.333], [2.905, 4.497, 12.796], [0.382, 8.362, 10.023], [3.05, 0.716, 11.065], [2.005, 8.27, 9.816], [7.62, 7.162, 7.713], [9.89, 1.242, 5.172], [4.726, 0.668, 8.498], [5.646, 10.04, 10.872], [2.985, 1.985, 12.057], [8.622, 8.436, 7.71], [0.557, 10.029, 12.348], [7.023, 6.944, 9.226], [3.68, 1.242, 9.636], [4.535, 4.307, 16.161], [9.582, 4.357, 8.954], [0.354, 4.46, 6.723], [10.451, 8.748, 11.544], [4.675, 0.869, 5.238], [4.265, 4.461, 6.407], [9.877, 0.475, 12.966], [3.661, 10.243, 5.842], [2.588, 5.834, 9.193], [8.454, 5.859, 7.129], [1.702, 6.818, 13.038], [5.608, 1.663, 7.575], [7.238, 3.549, 11.047], [6.298, 7.531, 6.826], [5.187, 4.903, 21.21], [6.769, 1.45, 24.826], [4.684, 0.286, 18.868], [5.331, 1.449, 23.3], [6.01, 0.756, 15.627], [0.086, 4.944, 23.296], [6.443, 10.198, 23.013], [9.214, 4.943, 24.764], [3.917, 6.704, 22.821], [0.081, 1.448, 23.297], [2.929, 3.601, 18.797], [5.328, 8.45, 23.306], [3.915, 10.202, 22.818], [7.916, 10.197, 24.398], [9.175, 3.189, 22.813], [1.888, 8.02, 14.679], [7.919, 6.697, 24.398], [7.92, 3.194, 24.396], [4.792, 9.73, 16.422], [5.093, 1.416, 21.134], [3.958, 8.454, 24.778], [1.363, 5.051, 19.373], [2.364, 9.943, 19.001], [9.169, 6.699, 22.813], [3.785, 10.188, 20.68], [8.899, 10.175, 20.705], [1.517, 8.449, 24.825], [2.653, 4.94, 20.908], [2.666, 6.699, 24.402], [9.121, 3.199, 20.66], [6.452, 3.197, 23.005], [7.794, 3.386, 19.065], [6.142, 6.356, 15.085], [3.767, 3.171, 20.667], [1.203, 3.196, 23.005], [6.775, 4.945, 24.826], [0.9, 1.332, 19.248], [9.746, 1.6, 17.741], [2.528, 8.512, 21.066], [2.668, 3.197, 24.399], [7.412, 10.062, 19.015], [2.5, 6.85, 19.159], [1.195, 6.699, 23.012], [4.163, 1.617, 16.439], [1.193, 10.2, 23.012], [9.08, 6.568, 20.716], [2.664, 10.2, 24.402], [9.21, 8.449, 24.768], [7.799, 4.927, 21.074], [3.898, 6.776, 20.65], [3.959, 1.449, 24.774], [3.924, 3.195, 22.817], [6.394, 1.479, 19.304], [6.444, 6.7, 23.014], [1.522, 4.946, 24.825], [0.08, 8.45, 23.298], [5.335, 4.946, 23.301], [8.965, 8.347, 17.581], [10.364, 10.055, 19.331], [7.442, 4.048, 16.38], [9.166, 10.2, 22.811], [10.368, 4.936, 21.156], [2.527, 1.522, 20.56], [6.77, 8.448, 24.828], [10.316, 8.366, 21.224], [7.962, 8.299, 20.472], [1.517, 1.452, 24.827], [7.82, 1.426, 20.739], [1.146, 8.355, 19.66], [10.281, 1.422, 21.114], [3.963, 4.948, 24.77], [9.209, 1.444, 24.771], [1.932, 3.373, 15.403], [0.659, 4.78, 15.67], [3.826, 7.777, 14.75], [5.518, 8.098, 15.41], [3.242, 0.006, 17.326], [8.649, 2.384, 16.574], [0.002, 6.649, 19.257], [5.347, 3.268, 19.286], [0.706, 6.597, 15.63], [3.126, 3.287, 16.888], [0.248, 3.276, 19.357], [7.764, 6.349, 19.001], [0.461, 4.709, 13.809], [9.648, 2.474, 14.861], [2.186, 9.32, 16.364], [5.021, 8.521, 21.076], [6.925, 1.529, 17.268], [6.267, 7.987, 17.273], [5.244, 3.066, 12.494], [1.783, 4.906, 17.214], [7.56, 8.247, 18.484], [8.133, 0.754, 15.276], [6.233, 4.372, 15.084], [5.209, 6.217, 19.157], [2.021, 1.548, 17.515], [1.397, 9.57, 13.63], [6.304, 9.47, 14.464], [9.805, 4.225, 16.61], [6.454, 4.891, 19.662]]}, "structure_after_r2SCAN": {"cell_angstrom": [10.5, 10.5, 30.0], "elements": "Si O O Si Si Si Si O O Si Si O Si O O O O O O Si O O Si O O O O Si O Si O Si O O O O O O Si O O O Si O Si O Si Si O Si O Si Si O O Si O O O O O O O Si O Si O O O O O O O O O Hf Hf Hf O O O Hf O Hf O Hf O Hf Hf Hf O O O Hf O O Hf Hf O O Hf Hf O O O Hf O O Hf O O Hf O O O O O Hf Hf O O Hf O O Hf O O Hf Hf O O O O O O O O O O O Hf O O O O Mo O Ta Ta Ta O O O Ta O O O O O O O O O O Mo O Ta O O O O O Ta", "tags": "00011000001101010111011001100101111101110100111110001101111001001010101012121222221222212211211211212121112211121121212211221222211121121121112211111111111111111111111111111", "positions_angstrom": [[0.76, 0.581, 5.865], [4.452, 4.374, 8.031], [8.65, 3.185, 6.754], [3.933, 3.336, 11.988], [10.108, 5.345, 10.174], [4.683, 7.5, 6.565], [5.706, 1.906, 5.958], [0.191, 9.733, 6.572], [2.17, 0.05, 5.213], [8.631, 1.666, 6.165], [6.203, 7.229, 10.552], [4.6, 7.303, 10.325], [9.533, 9.768, 7.714], [6.222, 1.99, 14.474], [4.379, 6.017, 5.952], [0.889, 4.738, 11.005], [1.183, 1.844, 6.79], [1.742, 0.107, 11.329], [8.992, 5.52, 11.328], [6.85, 2.369, 12.01], [5.341, 3.475, 5.693], [5.732, 10.133, 9.235], [7.606, 4.908, 11.836], [3.704, 10.429, 7.468], [3.813, 7.754, 7.92], [4.324, 9.963, 11.515], [10.39, 6.859, 9.616], [9.352, 4.511, 7.358], [2.787, 3.875, 6.054], [1.488, 5.038, 12.499], [4.206, 8.718, 5.574], [9.24, 1.349, 13.876], [10.332, 9.571, 9.12], [7.599, 4.431, 13.39], [8.199, 1.92, 12.803], [6.397, 0.971, 11.355], [7.197, 1.58, 5.415], [6.636, 8.687, 11.17], [3.261, 4.309, 9.127], [6.472, 6.055, 11.627], [8.646, 0.603, 7.408], [3.98, 3.769, 10.445], [1.56, 3.396, 7.002], [2.054, 3.38, 8.547], [3.294, 7.302, 9.367], [2.978, 4.388, 12.731], [0.459, 8.345, 10.005], [3.242, 0.625, 11.142], [2.086, 8.273, 9.822], [7.62, 7.162, 7.713], [9.89, 1.242, 5.172], [4.726, 0.668, 8.498], [5.817, 10.043, 10.861], [3.338, 1.856, 12.174], [8.622, 8.436, 7.71], [0.784, 9.869, 12.422], [7.07, 6.887, 9.221], [3.709, 1.18, 9.67], [4.619, 3.772, 15.769], [9.582, 4.357, 8.954], [0.354, 4.46, 6.723], [10.557, 8.72, 11.535], [4.675, 0.869, 5.238], [4.265, 4.461, 6.407], [10.255, 0.439, 13.055], [3.661, 10.243, 5.842], [2.694, 5.807, 9.315], [8.454, 5.859, 7.129], [1.647, 6.589, 12.84], [5.608, 1.663, 7.575], [7.347, 3.528, 10.98], [6.298, 7.531, 6.826], [5.602, 4.244, 20.931], [7.176, 0.752, 24.558], [5.023, -0.468, 18.622], [5.738, 0.75, 23.032], [6.384, 0.312, 15.41], [0.493, 4.246, 23.028], [6.85, 9.499, 22.746], [9.621, 4.245, 24.496], [4.324, 6.006, 22.553], [0.488, 0.75, 23.03], [3.432, 2.991, 18.499], [5.735, 7.752, 23.038], [4.322, 9.504, 22.55], [8.323, 9.499, 24.13], [9.582, 2.49, 22.545], [2.142, 7.576, 14.512], [8.326, 5.998, 24.131], [8.326, 2.495, 24.128], [5.106, 9.261, 16.12], [5.478, 0.68, 20.879], [4.364, 7.756, 24.51], [1.739, 4.392, 19.116], [2.685, 9.344, 18.809], [9.576, 6.0, 22.546], [4.12, 9.484, 20.453], [9.262, 9.478, 20.434], [1.924, 7.751, 24.558], [3.064, 4.256, 20.652], [3.073, 6.0, 24.135], [9.556, 2.52, 20.386], [6.859, 2.499, 22.737], [8.379, 2.846, 18.638], [6.209, 5.873, 14.959], [4.171, 2.518, 20.387], [1.609, 2.498, 22.737], [7.182, 4.246, 24.558], [1.252, 0.616, 19.01], [10.057, 1.057, 17.587], [2.902, 7.812, 20.807], [3.075, 2.498, 24.132], [7.764, 9.379, 18.819], [2.9, 6.179, 18.902], [1.602, 6.0, 22.744], [4.463, 1.075, 16.223], [1.6, 9.501, 22.744], [9.468, 5.903, 20.44], [3.071, 9.501, 24.134], [9.616, 7.75, 24.501], [8.193, 4.218, 20.759], [4.293, 6.084, 20.382], [4.366, 0.751, 24.507], [4.331, 2.497, 22.549], [6.707, 0.668, 19.112], [6.851, 6.001, 22.747], [1.929, 4.248, 24.558], [0.487, 7.751, 23.03], [5.742, 4.248, 23.034], [9.202, 7.714, 17.255], [10.686, 9.344, 19.034], [7.446, 3.618, 16.247], [9.572, 9.501, 22.544], [10.758, 4.276, 20.892], [2.933, 0.887, 20.294], [7.176, 7.749, 24.561], [10.706, 7.684, 20.951], [8.326, 7.604, 20.227], [1.924, 0.754, 24.559], [8.234, 0.804, 20.433], [1.527, 7.679, 19.381], [10.67, 0.701, 20.855], [4.37, 4.249, 24.503], [9.616, 0.745, 24.503], [2.019, 2.813, 15.138], [0.747, 4.174, 15.473], [4.095, 7.476, 14.338], [5.77, 7.681, 15.131], [3.592, -0.548, 17.125], [8.884, 2.107, 16.71], [0.382, 5.993, 18.987], [5.856, 2.554, 19.091], [1.159, 5.946, 15.467], [3.314, 2.712, 16.582], [0.732, 2.581, 19.199], [8.166, 5.696, 18.708], [0.497, 4.327, 13.597], [9.874, 2.459, 14.909], [2.536, 8.683, 16.279], [5.406, 7.837, 20.808], [7.172, 1.012, 17.14], [6.503, 7.461, 17.051], [5.465, 3.24, 12.562], [1.969, 4.17, 17.052], [7.848, 7.547, 18.22], [8.456, 0.623, 15.136], [6.363, 3.918, 14.841], [5.625, 5.555, 18.886], [2.31, 0.937, 17.264], [1.575, 9.235, 13.664], [6.774, 8.988, 14.305], [9.96, 3.953, 16.698], [6.858, 4.219, 19.349]]}, "run_times": ["melt and quench of 2 cells with the learned potential PET-MAD, 64 runs (173 atoms): 2,261 to 5,002 s each on 4 vCPUs (AMD EPYC, Intel Xeon).", "r²SCAN relaxation, 128 runs (173 atoms): 143 to 1,154 s each on 16 vCPUs (AMD EPYC, Intel Xeon).", "HSE06 single point, 4 runs (173 atoms): 465 to 1,065 s each on 16 vCPUs (AMD EPYC, Intel Xeon)."]}